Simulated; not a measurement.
{"formula": "ScMgRu4Ga2", "space_group": "P4/mmm", "property": "plasma frequency and Fermi velocity", "method": {"name": "r²SCAN", "program": "The DFT code and BoltzTraP2 26.3.1", "known_error": "In our tests on 28 metals, its plasma frequencies missed the measured ones by 13% in the median and were mostly too high, most of all in the magnets Fe and FeSn, at 1.7 and 2.6 times the measured."}, "notes": ["BoltzTraP2 interpolated the bands from 432 irreducible k-points. The sums over the Fermi surface are at 300 K, without spin–orbit coupling. The plasma frequency is Drude's, unscreened. All electrons are taken to have one mean free path λ, which isn't calculated. Correlations that make electrons heavier are left out.", "These are the figures of the magnetic order that is given, and can change much with that order."], "caution": "The crystal's structure or ground state is in some doubt; see the notes after the results.", "structure": {"cell": {"a": 4.359, "c": 6.098}, "sites": [["Sc", "1a", 0, 0, 0], ["Mg", "1d", 0.5, 0.5, 0.5], ["Ru", "4i", 0, 0.5, 0.2588], ["Ga", "1b", 0, 0, 0.5], ["Ga", "1c", 0.5, 0.5, 0]], "relaxed_in": "r²SCAN", "starting_structure": "a calculated one from the Open Quantum Materials Database"}, "values": {"plasma_frequency_eV": 5.17, "rms_fermi_velocity_1e5_m_per_s": 3.9, "resistivity_times_mean_free_path_1e-16_ohm_m2": 7.95, "lowest_plasma_frequency_eV": 5.07, "highest_plasma_frequency_eV": 5.21, "resistivity_times_mean_free_path_along_best_axis_1e-16_ohm_m2": 7.94, "resistivity_times_mean_free_path_along_worst_axis_1e-16_ohm_m2": 7.96, "spin_polarisation_of_current_percent": 3}, "ground_state": {"method": "r²SCAN", "program": "dft", "energy_above_hull_meV_per_atom": 117, "magnetic_order": "ferromagnetic", "kind_of_order_is_decided_in_this_method": false}, "notes_on_the_results": {"notes": ["The plasma frequency is 5.21 eV in the ab plane and 5.07 along c, with a root mean square of 5.17.", "The resistivity times λ is 7.94 × 10⁻¹⁶ Ω m² in the ab plane and 7.96 along c, with a harmonic mean of 7.95.", "The mean plasma frequency is 3.71 eV for the majority spin and 3.59 eV for the minority spin, which add in squares. In these sums the two spins have 0.29 and 0.68 states per eV and atom, with root-mean-square velocities of 5.10 and 3.24 × 10⁵ m/s. With one relaxation time, the current's spin polarisation is 3%, in favour of the majority spin.", "The remaining notes are on the crystal's structure and ground state.", "The magnetic order is undecided, since the lowest states are too close to rank with confidence. DFT often gives a metal weak moments that the real one lacks, so this one's may not be real.", "The ground state leaves out spin–orbit coupling, which is strong on Ru, and can change or remove the moments, and with them the order and any gap."]}, "run_times": {"this_property": ["r²SCAN single point with band energies, 5 runs (8 atoms, 768 k-points, spin-polarised): from 16 s (bands at 320 k-points) to 23 s (bands at 432 k-points) on 16 vCPUs, summing to 97 s.", "BoltzTraP2, band interpolation and Boltzmann transport, 3 runs (8 atoms, 18 bands): from 9 s (75 irreducible k-points) to 13 s (432 irreducible k-points) on 4 vCPUs (AMD EPYC), summing to 33 s.", "Together these used 28 vCPU-minutes."]}}